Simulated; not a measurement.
{"formula": "DyMgIn", "space_group": "P-62m", "property": "Seebeck coefficient against doping and temperature", "of": {"carriers": "electrons"}, "method": {"name": "Boltzmann equation at a constant relaxation time, on HSE06's bands without spin–orbit coupling, as our own script fitted them to its levels and r²SCAN's", "program": "Our DFT code and BoltzTraP2 26.3.1", "known_error": "In our tests on five undoped semimetals at 300 K, it had the wrong sign in two, and missed the measured coefficients by 8 to 79 μV/K, while it gave another, Fe₂VAl, a false gap of about 1 eV. In later tests with our DFT code on ScAs and WSi₂, whose bands overlap by over 1 eV, it had the right signs, and missed their small coefficients by up to 7 μV/K. Our only test on a doped crystal whose bands overlap by over 0.1 eV in r²SCAN was Cu₃SbSe₄, which is really a semiconductor, and there it missed measured coefficients by up to 370 μV/K. Those tests were with spin–orbit coupling."}, "notes": ["Each mass is that of one parabolic band with as many electrons and the same conductivity or Seebeck coefficient. Those are of the electrons alone, and count the undoped crystal's own among them.", "The values without an axis are for grains of all orientations side by side.", "While one sign of carrier conducts, the coefficient depends on how the relaxation time changes with energy, and not on its length. The second set of values has scattering in proportion to the density of states, which in doped crystals missed measurements by more, nearly always falling short, and sometimes had the wrong sign. Among undoped semimetals it had the measured sign in CoSi, NbP, NbAs, TaAs and ScAs, but on r²SCAN's bands not in Fe₂VAl.", "Doping only moves the Fermi level in the static crystal's bands, which is crude at 10²¹ per cm³. Phonon drag and polarons are left out, and whether the crystal can be so doped or so heated isn't calculated.", "The remaining notes are on the crystal's structure and ground state.", "Dy is calculated as trivalent, with its 4f electrons held in the core, so their moment and levels are left out. Its PAW file is pslibrary's, regenerated with an added f projector that was set by agreement with VASP."], "caution": "Some of these results are doubtful; see the notes after them.", "values": {"net_doping_per_cm3": [1e+18, 1e+19, 1e+20, 1e+21], "seebeck_coefficient_microvolt_per_K": {"300 K": [-11, -11, -11, -11], "600 K": [-21, -21, -21, -23], "900 K": [-26, -27, -28, -34]}, "seebeck_coefficient_with_scattering_by_density_of_states_microvolt_per_K": {"300 K": [5, 5, 7, 14], "600 K": [7, 7, 10, 26], "900 K": [7, 7, 10, 30]}, "seebeck_coefficient_by_axis_microvolt_per_K": {"a": {"300 K": [-3, -3, -4, -15], "600 K": [-7, -7, -9, -35], "900 K": [-13, -13, -16, -48]}, "c": {"300 K": [-16, -16, -15, -9], "600 K": [-31, -31, -30, -16], "900 K": [-37, -37, -36, -24]}}, "conductivity_over_relaxation_time_1e18_per_ohm_m_s": {"300 K": [74, 74, 76, 95], "600 K": [73, 73, 76, 95], "900 K": [74, 74, 76, 94]}, "conductivity_over_relaxation_time_by_axis_1e18_per_ohm_m_s": {"a": {"300 K": [46, 46, 46, 52], "600 K": [46, 46, 46, 55], "900 K": [48, 48, 48, 58]}, "c": {"300 K": [130, 130, 140, 180], "600 K": [130, 130, 130, 170], "900 K": [130, 130, 130, 160]}}, "undoped_seebeck_coefficient_microvolt_per_K": {"300 K": -11, "600 K": -21, "900 K": -26}, "undoped_seebeck_coefficient_with_scattering_by_density_of_states_microvolt_per_K": {"300 K": 5, "600 K": 7, "900 K": 7}, "undoped_seebeck_coefficient_by_axis_microvolt_per_K": {"a": {"300 K": -3, "600 K": -7, "900 K": -13}, "c": {"300 K": -16, "600 K": -31, "900 K": -37}}, "undoped_conductivity_over_relaxation_time_1e18_per_ohm_m_s": {"300 K": 74, "600 K": 73, "900 K": 74}, "undoped_conductivity_over_relaxation_time_by_axis_1e18_per_ohm_m_s": {"a": {"300 K": 46, "600 K": 46, "900 K": 48}, "c": {"300 K": 130, "600 K": 130, "900 K": 130}}, "undoped_carriers_of_each_sign_per_cm3": {"300 K": 3.4e+20, "600 K": 3.6e+20, "900 K": 4.2e+20}, "fermi_level_above_the_conduction_band_bottom_eV": {"300 K": [0.22, 0.22, 0.24, 0.4], "600 K": [0.21, 0.21, 0.23, 0.39], "900 K": [0.2, 0.2, 0.22, 0.37]}, "conductivity_mass_in_electron_masses": {"300 K": [0.22, 0.22, 0.24, 0.4], "600 K": [0.24, 0.24, 0.26, 0.42], "900 K": [0.29, 0.29, 0.3, 0.45]}, "seebeck_mass_in_electron_masses": {"300 K": [0.52, 0.52, 0.53, 0.72], "600 K": [0.57, 0.57, 0.58, 0.76], "900 K": [0.64, 0.64, 0.66, 0.81]}, "highest_power_factor_over_relaxation_time_1e10_W_per_m_K2_s": {"300 K": 1.3, "600 K": 5.2, "900 K": 11}, "doping_at_that_power_factor_per_cm3": {"300 K": 1e+21, "600 K": 1e+21, "900 K": 1e+21}, "seebeck_coefficient_at_that_power_factor_microvolt_per_K": {"300 K": -11, "600 K": -23, "900 K": -34}, "overlap_of_these_bands_eV": 0.79}, "structure": {"cell": {"a": 7.496, "c": 4.658}, "sites": [["Dy", "3f", 0.4348, 0, 0], ["Mg", "3g", 0.7587, 0, 0.5], ["In", "1a", 0, 0, 0], ["In", "2d", "1/3", "2/3", 0.5]], "relaxed_in": "r²SCAN", "starting_structure": "a calculated one from the Materials Project"}, "ground_state": {"method": "r²SCAN", "program": "our DFT code", "energy_above_hull_meV_per_atom": 0, "magnetic_order_without_4f_moments": "none"}, "notes_on_the_results": {"notes": ["The bands are r²SCAN's, corrected by a fit to HSE06's own levels at 54 k-points. Near the edges the fit misses a point that is left out of it by about 7 meV, on average.", "The bands have an overlap of 0.79 eV, against an overlap of 0.70 eV in r²SCAN. A narrow gap or an overlap can change much with the method, and these results with it. The 4f electrons of Dy are held in the core. That leaves out their moments, which would scatter the carriers, and their levels, which may lie in the gap and trap them.", "Within 0.3 eV of their bottom, the conduction bands have minima at a point near k = (0.2, 0.18, 0) (one valley) and at A (one valley, shared by 2 bands, 0.07 eV higher). Here k is in the reciprocal axes of the conventional cell. Valleys with a barrier of under 15 meV between them count as one.", "These bands leave out spin–orbit coupling, which our DFT code can't give with the PAW files that we made to hold 4f in the core. It would change the coefficient wherever it splits or moves a band's edge. In VASP's r²SCAN, the bands have an overlap of 0.69 eV with it, and an overlap of 0.70 eV without.", "BoltzTraP2 interpolated the bands from 623 k-points that symmetry leaves distinct, and misses further points in and around the overlap by about 1 meV.", "If the real crystal has a gap, even HSE06 may leave it too narrow or closed, since the structure was relaxed without one, which can move the bonds that set it.", "The undoped crystal's own electrons and holes change the coefficient by 10 μV/K or more up to 10²⁰ per cm³ at 300 K, up to 10²¹ at 600 K and up to 10²¹ at 900 K, and the second set's often at heavier doping and lower temperature too. Those values hang on the overlap, and on giving electrons and holes the same relaxation time.", "The undoped values hang on the overlap, and the coefficient above all on the assumption that electrons and holes have the same relaxation time. At 300, 600 and 900 K the two sets disagree even in its sign, so the bands alone don't settle it.", "The highest power factor is sought among the dopings of 10¹⁷ to 10²¹ per cm³ that give the coefficient the carriers' own sign, and leave the Fermi level within 0.5 eV of the overlap. At 300, 600 and 900 K it is still rising at one of those limits. At 300, 600 and 900 K its coefficient is under 100 μV/K in size, so the carriers' own conduction of heat would leave a poor thermoelectric.", "The remaining notes are on the crystal's structure and ground state.", "Learned potentials relaxed some other structures of this formula and put them higher, and DFT didn't calculate them, so one may still be lower."]}, "run_times": {"this_property": ["Our DFT code, r²SCAN single point with band energies, 4 runs (9 atoms, 324 k-points): from 37 s (bands at 9 k-points) to 69 s (bands at 25 k-points) on 4 vCPUs (Intel Xeon), summing to 3.1 min.", "Our DFT code, r²SCAN single point with band energies, 5 runs (9 atoms, 324 k-points): from 11 s (bands at 123 k-points) to 25 s (bands at 126 k-points) on 16 vCPUs (Intel Xeon), summing to 96 s.", "Gaussian-process model of a hybrid's correction to the bands, 3 runs: 2 s each on 4 vCPUs (AMD EPYC), summing to 6 s.", "Our DFT code, HSE06 single point with band energies, 2 runs (9 atoms, 45 k-points, light settings): 2.3 min (bands at 25 k-points) and 4.7 min (bands at 20 k-points) on 16 vCPUs.", "BoltzTraP2, band interpolation and Boltzmann transport (9 atoms, 12 bands, 623 irreducible k-points): 18 s on 4 vCPUs (AMD EPYC).", "BoltzTraP2, band interpolation and search for valleys (9 atoms, 12 bands, 623 irreducible k-points): 17 s on 4 vCPUs (AMD EPYC).", "Together these used 2.5 vCPU-hours."]}}